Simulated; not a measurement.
{"formula": "SrMgIrZn", "space_group": "R3m", "property": "optical response and colour of a metal", "method": {"name": "r²SCAN", "program": "dft", "known_error": "In our tests on 21 metals, its reflectance near 633 nm missed the measured one by 4 percentage points in the median, but by 19 to 28 in copper, TiN and AuAl₂, and in an earlier test by 38 in VN."}, "notes": ["The spectrum is that of independent particles, without local fields or spin–orbit coupling. The free electrons' damping isn't calculated, but taken as 0.1 eV. The transitions between bands are smeared by 0.1 eV, and their lifetimes, which would smooth peaks and dips, are left out.", "A reflectance is a flat surface's at normal incidence, and the colour is that of its mirror reflection in daylight. They and ε are means over polarisations. The film is free-standing and has that mean ε, and the sunlight is AM1.5G. The sphere is far smaller than the wavelength, and a value for a range is a mean over photon energy.", "The lowest plasmon is taken as the first energy at which ε₁ rises through zero with an ε₂ under 2, or under 5 if that zero is sharp. The strongest peak of energy loss can lie far higher."], "values": {"unscreened_plasma_energy_of_free_electrons_eV": 3.9, "least_unscreened_plasma_energy_over_polarisations_eV": 2.8, "polarisation_of_plasmon_and_onset": "across c", "lowest_plasmon_eV": 5.74, "interband_onset_eV": null, "reflectance_percent": {"450 nm": 59, "550 nm": 56, "633 nm": 54, "650 nm": 53}, "permittivity_at_633_nm": {"ε1": -3.6, "ε2": 21}, "interband_ε2": {"0.5 eV": 66, "0.75 eV": 30, "1 eV": 16, "1.25 eV": 13, "1.5 eV": 15, "2 eV": 20, "3 eV": 6.5, "5 eV": 2.8}, "plasmonic_quality_−ε1/ε2_at_633_nm": 0.17, "colour_CIELAB": {"L*": 79, "a*": 0, "b*": -3, "C*": 3}, "sunlight_absorbed_by_an_opaque_piece_percent": 42, "daylight_through_a_10_nm_film_percent": 27, "width_of_hyperbolic_range_eV": 0.0, "absorption_of_a_small_sphere_in_water_um2_per_um3": {"400 to 700 nm": 17, "700 to 1350 nm": 8.5}, "mean_interband_ε2_from_800_to_2500_nm": 24}, "structure": {"cell": {"a": 4.421, "c": 16.77}, "sites": [["Sr", "3a", 0, 0, 0], ["Mg", "3a", 0, 0, 0.1885], ["Ir", "3a", 0, 0, 0.803], ["Zn", "3a", 0, 0, 0.4636]], "relaxed_in": "r²SCAN", "starting_structure": "a calculated one from the Alexandria database"}, "ground_state": {"method": "r²SCAN", "program": "dft", "energy_above_hull_meV_per_atom": 87, "magnetic_order": "none"}, "notes_on_the_results": {"notes": ["The free electrons' plasma energy is 3.90 eV (4.3 across c and 2.8 along c). The plasmon is given for light polarised across c, where the crystal conducts best. That polarisation's ε₁ first rises through zero at 1.52 eV, but with an ε₂ of 19 that is too damped to count as a plasmon. The lowest zero that is sharp, or has little loss, is the plasmon at 5.74 eV. By axis, the lowest plasmons are: 5.74 eV (a zero at 1.52 eV is too damped) across c and none under 8 eV (a zero at 1.29 eV is too damped) along c.", "Up to 8 eV, the mean ε₂ of the transitions between bands has local peaks of 21 at 1.9 eV and 3.5 at 6.6 eV. For light polarised across c, the ε₂ of the transitions between bands is already over 1 at 0.3 eV, the lowest energy that is looked at, so no onset is given. A clear window, in which it stays under 1 just above the plasmon, is looked for only where the plasmon lies under 5 eV.", "At 633 nm, by axis, ε is −6.3 + 27i across c and 1.7 + 8.1i along c. Depending on the polarisation, it reflects 63% across c and 35% along c, a contrast of 28 points.", "Between 0.5 and 5 eV, a small sphere of it in water absorbs with its most prominent peak at 4.68 eV, where its cross-section for each volume is 133 μm² per μm³ and ε is −2.4 + 2.4i for the polarisation that absorbs most. The sphere's plasmon needs ε₁ near −3.5 and a small ε₂.", "From 1.82 eV to 4.17 eV, ε₁ is negative for one polarisation and positive for another, and that is the widest of several such stretches. But to count as hyperbolic it has to be larger in size than ε₂ in both, and no such range is 0.05 eV wide. Within that stretch it comes nearest at 2.16 eV, where ε is −12 + 20i across c and 3.7 + 7.7i along c."]}, "run_times": {"this_property": ["r²SCAN single point with independent-particle optics (4 atoms, 700 k-points, 175-point k-mesh for the optics, 63 bands, k·p interpolation between the k-points): 32 s on 4 vCPUs (AMD EPYC)."]}}